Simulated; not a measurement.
{"formula": "ZnNiRhO4", "space_group": "Imma", "property": "magnetocrystalline anisotropy and orbital moments", "method": {"name": "r²SCAN with spin–orbit coupling, by second variation with a local stand-in for r²SCAN's exchange–correlation kernel in the spins' response", "program": "dft", "known_error": "On 20 ferromagnetic metals in our tests, given their measured structures and orders, it had the measured easy direction for 15 and the anisotropy constant within a factor of two for 10, but another order can reverse its sign."}, "notes": ["The finest k-mesh has 2,744 points, with 90 empty bands and a smearing of 0.1 eV.", "An element's sites are numbered as they come in the structure.", "The remaining notes are on the crystal's structure and ground state.", "r²SCAN+U can choose the wrong magnetic order, or give one to a crystal that really has none."], "caution": "Some of these results are doubtful; see the notes after them.", "values": {"anisotropy_constant_MJ_per_m3": null}, "structure": {"cell": {"a": 5.84, "b": 6.009, "c": 8.473}, "sites": [["Zn", "4e", 0, 0.25, 0.638], ["Ni", "4c", 0.25, 0.25, 0.25], ["Rh", "4a", 0, 0, 0], ["O", "8h", 0, 0.0216, 0.2332], ["O", "8i", 0.2309, 0.25, 0.003]], "relaxed_in": "r²SCAN+U (U = 2.4 eV on Ni)", "starting_structure": "a calculated one from the Alexandria database"}, "ground_state": {"method": "r²SCAN+U", "program": "dft", "energy_above_hull_meV_per_atom": 6, "magnetic_order": "ferrimagnetic"}, "notes_on_the_results": {"notes": ["None of the figures below is given as a value, since it is an oxide or a halide that comes out as a metal, which is often false and then spoils the anisotropy.", "Spin–orbit coupling is added to the collinear state by second variation. In r²SCAN the spin moments within atomic spheres are Ni 1.37, Rh −0.32, O1 −0.03 μB. This calculation leaves out the U, so its moments and gap differ from the ground state's. The net spin moment gives μ₀M = 0.16 T. The magnetic atoms are taken to be those of Ni.", "The easiest direction comes out as c. Spins along a cost 1.36 meV per magnetic atom more, and along b, the hardest, 1.45. The barrier between the first two is K = 2.94 MJ/m³, to within about 0.15 from the k-points and their smearing.", "Orbital moments within atomic spheres, in second variation, with the spins along c and then along a, and positive where parallel to the atom's spin: Ni 0.056 and 0.070; Rh 0.083 and 0.018; O1 0.006 and 0.002; O2 0.000 and −0.004 μB.", "The remaining notes are on the crystal's structure and ground state.", "The crystal comes out as a metal with its U, which suits insulators: a U favours moments, and an order of charges or orbitals that would open a gap can be missed.", "The ground state leaves out spin–orbit coupling, which is strong on Rh, and can change or remove the moments, and with them the order and any gap."]}, "run_times": {"this_property": ["r²SCAN single point with force-theorem magnetic anisotropy, 2 runs (14 atoms, 7×7×7 k-mesh, spin-polarised): 45 s and 2.6 min (14×14×14 k-mesh for the non-self-consistent bands) on 16 vCPUs (AMD EPYC).", "pymatgen, Ewald sums of magnetic dipoles: 1 s on 4 vCPUs (AMD EPYC).", "Together these used 54 vCPU-minutes."]}}